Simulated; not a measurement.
{"formula": "YIn2", "space_group": "I4_1/amd", "property": "electric field gradients and quadrupole couplings", "method": {"name": "r²SCAN", "program": "dft", "known_error": "In our tests on 74 crystals, 83 quadrupole couplings of various elements lay typically 10% from the measured ones, and within 25% four times in five, though small ones can be far off."}, "notes": ["The gradients are for atoms at rest. Vzz is the tensor's principal value of largest size. A coupling is the size of eQVzz/h, for the isotope's tabulated quadrupole moment Q (Stone, IAEA, INDC(NDS)-0833, 2021). A site's number counts its element's sites in the structure's order.", "Spin–orbit coupling is left out, which can move the gradients at and beside In. In our tests it moved some heavy elements' by next to nothing, and Bi's in Bi₂Se₃ by over half."], "caution": "Some of these results are doubtful; see the notes after them.", "structure": {"origin_choice": 2, "cell": {"a": 4.591, "c": 28.943}, "sites": [["Y", "8e", 0, 0.25, 0.2983], ["In", "8e", 0, 0.25, 0.1235], ["In", "8e", 0, 0.25, 0.7866]], "relaxed_in": "r²SCAN", "starting_structure": "a calculated one, made by putting other elements into a structure from the Materials Project or the Crystallography Open Database and relaxing it with the learned potential PET-OMat"}, "values": {"sites": {"Y": {"Vzz_1e21_V_per_m2": -0.81, "asymmetry": 0.76}, "In1": {"Vzz_1e21_V_per_m2": 13.1, "asymmetry": 0.37, "Vzz_axis": "at right angles to c", "isotope": "115In", "quadrupole_coupling_size_MHz": 244, "highest_NQR_line_MHz": 40.2}, "In2": {"Vzz_1e21_V_per_m2": 13.0, "asymmetry": 0.99, "isotope": "115In", "quadrupole_coupling_size_MHz": 242, "highest_NQR_line_MHz": 36.9}}}, "ground_state": {"method": "r²SCAN", "program": "dft", "energy_above_hull_meV_per_atom": 26, "magnetic_order": "none"}, "notes_on_the_results": {"notes": ["By Löwdin's projections, In1's p orbital along the axis of Vzz holds 0.54 electrons, and the two across it 0.73 each on average; In2's p orbital along the axis of Vzz holds 0.60 electrons, and the two across it 0.80 each on average. These counts move charge from anions to cations, so they compare only between sites with like neighbours, and to about 0.03 electron. In our tests an imbalance of under 0.2 electron followed the gradient poorly.", "At Y, a coarser mesh of k-points may change the gradient by up to a quarter, or by 0.04 × 10²¹ V/m² where it is small.", "Where the asymmetry is near 1, Vzz's sign and axis say little.", "The remaining notes are on the crystal's structure and ground state.", "Another structure of this formula, one built by analogy with a form of LuIn₂, in space group Cmmm, lies 9 meV per atom below the crystal."]}, "run_times": {"this_property": ["r²SCAN single point with electric field gradients (12 atoms, 675 k-points): 10 s on 16 vCPUs (AMD EPYC).", "r²SCAN single point with electric field gradients (12 atoms, 288 k-points): 17 s on 4 vCPUs (AMD EPYC).", "r²SCAN single point (12 atoms, 288 k-points): 24 s on 4 vCPUs (AMD EPYC).", "Together these used 5.4 vCPU-minutes."]}}